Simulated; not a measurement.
{"molecule": "MoO2Cl(OH)", "what": "The cross section and rate for the ionisation of chloro(hydroxo)dioxomolybdenum by electrons, with its polarisability, in the gas", "formula": "HClMoO3", "ligands": {"OH": "hydroxo"}, "about": "Each species is calculated as one molecule in vacuum, in its lowest form found. Molecules are chosen to fill series, and some have never been made.", "series": ["The ions of MoO2ClX, in the gas", "The ions of MoOₙCl(OH), in the gas"], "method": {"structure": "The lowest form found of the neutral, a singlet, from starts that the learned potential OrbMol-v2 proposed. It was relaxed in ωB97X-D3(BJ), in PySCF.", "cross_section": "The binary-encounter-Bethe (BEB) model of Kim and Rudd (Phys. Rev. A 50, 3954), a formula with no fitted constant, on the binding and kinetic energies of Hartree–Fock orbitals from PySCF 2.15.1. Those are in def2-TZVP. The level with the largest share (80%) of the orbital that ωB97X-D3(BJ)'s ion lacks is moved to ωB97M-V's vertical ionisation energy, as is any that lies above that, and the others keep Hartree–Fock's energies, which are often too deep. The rates depend strongly on those levels, so they're rougher than the peak. It's the total over all the ions that a collision gives, but leaves out excitation followed by autoionisation. Orbitals of like energies are listed together. Atoms beyond Ne have that basis uncontracted, and SBKJC core potentials, after Huo and Kim (Chem. Phys. Lett. 319, 576). Ionisation from those cores is left out.", "on_G₀W₀'s_levels": "The same sum, on ωB97X-D3(BJ)'s orbitals in that basis, with their binding energies from PySCF's G₀W₀ (density-fitted, by analytic continuation), and with no level moved. Each estimates a band of the photoelectron spectrum, without spin–orbit coupling, though beyond about 20 eV a real band often breaks up into satellites. Levels that DFT puts deeper than 40 eV only keep DFT's energies, and are marked so. A level's make-up is Löwdin's, in the free atoms' orbitals.", "dipole_and_polarisability": "ωB97M-V without its VV10 term, in PySCF, with all electrons in x2c-TZVPPall and diffuse functions. The polarisability is the electronic part alone, from the dipole in small static fields."}, "checks_against_measurements": ["On 1 measured peak cross section of a transition metal's compound, BEB on Hartree–Fock's levels is off by 0.30 Å² (2.0%), but that is too few to judge. BEB on G₀W₀'s levels is off by 9.7%.", "The rates, and the cross sections away from the peak, aren't checked.", "On 23 measured first photoelectron bands of transition metals' compounds (mostly closed shells), G₀W₀ is off by a mean of 0.25 eV (2.6%) and at most 0.7 eV, which passes the limit of 5% that was set beforehand. Their deeper levels aren't checked.", "On 16 measured polarisabilities (of hydrides, halides, three metallocenes and OsO4), ωB97M-V is off by a mean of 0.31 Å³ (3.6%), which passes the limit of 6% that was set beforehand, as do its trends. It had no case like this one, so this counts as unchecked."], "doubts": ["Some of these results are doubtful; see the notes after them."], "vertical_ionisation_energy_eV": {"ωB97M-V": 11.77, "PBE0-D3(BJ)": 11.55, "r²SCAN-D4": 11.37, "B2GP-PLYP-D3(BJ)": 12.23, "CCSD(T)": 11.88}, "Hartree–Fock_orbitals_[binding_eV,kinetic_eV,electrons]": [[13.3, 32.5, 4], [13.9, 60.9, 2, "moved to the ionisation energy"], [14.2, 48.6, 2], [14.6, 59.3, 2], [15.1, 49.1, 2], [15.8, 47.6, 2], [16.8, 53.1, 4], [17.4, 58.2, 2], [17.8, 57.2, 2], [20.5, 53.5, 2], [30.1, 16.0, 2], [34.7, 83.1, 4], [37.2, 74.9, 2], [56.4, 50.2, 6], [87.6, 33.1, 2], [561.2, 794.6, 6]], "BEB_cross_section_Å²": {"12 eV": 0.0131, "15 eV": 0.479, "20 eV": 2.42, "30 eV": 5.78, "50 eV": 9.0, "70 eV": 10.1, "100 eV": 10.3, "200 eV": 8.86, "500 eV": 5.51, "1000 eV": 3.42}, "its_peak": {"eV": 92, "Å²": 10.4}, "BEB_rate_coefficient_for_Maxwellian_electrons_m³_per_s": {"kT = 2 eV": {"value": 7.3e-17, "with_the_methods'_highest_and_lowest_ionisation_energies": [6.7e-17, 8e-17]}, "kT = 3 eV": {"value": 9.2e-16, "with_the_methods'_highest_and_lowest_ionisation_energies": [8.7e-16, 9.7e-16]}, "kT = 5 eV": {"value": 8.4e-15, "with_the_methods'_highest_and_lowest_ionisation_energies": [8.1e-15, 8.6e-15]}, "kT = 10 eV": {"value": 5.5e-14, "with_the_methods'_highest_and_lowest_ionisation_energies": [5.4e-14, 5.6e-14]}}, "on_G₀W₀'s_levels": {"G₀W₀_levels_[binding_eV,kinetic_eV,electrons,make-up]": [[12.0, 49.6, 2, "58% O 2p, 41% Cl 3p"], [12.2, 37.4, 2, "68% Cl 3p, 31% O 2p"], [12.3, 47.2, 2, "53% O 2p, 45% Cl 3p"], [12.6, 61.3, 2, "86% O 2p"], [12.9, 54.7, 2, "75% O 2p, 20% Cl 3p"], [13.5, 48.3, 2, "56% O 2p, 37% Cl 3p"], [14.2, 51.0, 2, "54% O 2p, 21% Cl 3p"], [14.9, 51.7, 4, "50% O 2p, 34% Mo 4d"], [15.3, 56.5, 4, "58% O 2p, 32% Mo 4d"], [18.5, 55.1, 2, "67% O 2p"], [25.0, 16.3, 2, "91% Cl 3s"], [28.8, 84.6, 4, "81% O 2s"], [31.8, 75.6, 2, "75% O 2s"], [49.5, 49.9, 6, "94% Mo 4p", "DFT's"], [76.4, 33.2, 2, "96% Mo 4s", "DFT's"], [524.4, 793.8, 6, "100% O 1s", "DFT's"]], "BEB_cross_section_Å²": {"12 eV": 6.15e-05, "15 eV": 0.939, "20 eV": 3.56, "30 eV": 7.37, "50 eV": 10.9, "70 eV": 12.0, "100 eV": 12.2, "200 eV": 10.3, "500 eV": 6.32, "1000 eV": 3.9}, "its_peak": {"eV": 88, "Å²": 12.3}, "BEB_rate_coefficient_for_Maxwellian_electrons_m³_per_s": {"kT = 2 eV": 1.3e-16, "kT = 3 eV": 1.5e-15, "kT = 5 eV": 1.2e-14, "kT = 10 eV": 7.2e-14}, "agreement": "Its first level, at 12.00 eV, is 2% above ωB97M-V's vertical ionisation energy. Its peak is 18% above that on Hartree–Fock's levels, and its rate at kT = 3 eV is 58% above theirs."}, "in_ωB97M-V": {"dipole_moment_D": 2.65, "mean_polarisability_Å³": 9.17}, "atoms_in_ωB97X-D3(BJ)_Å": "Mo 0.000 0.000 0.000; O 0.326 -1.153 -1.154; O 0.042 1.490 -0.737; Cl -2.054 -0.372 0.855; O 1.285 -0.054 1.347; H 1.870 -0.799 1.512", "notes_on_the_results": {"doubts": ["In the reference determinant of B2GP-PLYP-D3(BJ), MoO2Cl(OH)⁺ at the neutral's structure is a mixture of spins (⟨S²⟩ is 0.96, against 0.75 for a pure doublet), which makes B2GP-PLYP-D3(BJ) less sure."]}, "run_times": ["ωB97X-D3(BJ) relaxations of a neutral species, with its vibrations, and its single points in four functionals and with spin–orbit coupling, and its ions at that structure, its Hartree–Fock orbitals and its dipole in small fields, in PySCF (6 atoms): 557 s on 4 vCPUs (AMD EPYC).", "ωB97X-D3(BJ) single points of a neutral and its cation, with the neutral's Hartree–Fock orbitals and G0W0 levels, in PySCF (6 atoms): 77 s on 4 vCPUs (Intel Xeon)."]}